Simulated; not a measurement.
{"formula": "Cs3Tb2DyS6", "space_group": "C2/m", "property": "point defect", "of": {"defect": "Tb on Cs's site", "site": ["Cs", "4g", 0, 0.3331, 0]}, "method": {"name": "r²SCAN+rVV10 supercell at one k-point, searched from several starting structures in PBEsol, corrected for its size, and set against HSE06's band edges, with the 4f electrons of Tb held in the core, as many as Tb³⁺ has", "program": "VASP 6.6.1, with our DFT code for the band edges and the permittivity, and pydefect 0.10.1 for the correction", "known_error": "This sort of defect wasn't checked systematically, but donors' levels deeper than 0.1 eV were 0.4 eV from measured ones on average, and anion vacancies' 0.6 eV; any level at which the 4f shell of Tb gains or loses an electron is missing, and so is any charge that needs one; formation energies were 0.5 eV off for Schottky and Frenkel pairs, nearly all in halides, and a like calculation of neutral oxygen vacancies was 0.8 eV off."}, "notes": ["Charges from +2 to −2 were calculated, in a supercell of 48 atoms whose images lie 11.7 Å apart. There, at one mean-value k-point, away from Γ, VASP relaxed 21 defect structures with PBEsol, and then, with r²SCAN+rVV10, the best at each charge that the defect held. A relaxation stops, often at its first step in the second functional, once it is predicted to gain under 4 meV more in the first or 8 meV in the second, and that gain is counted. One that runs out of steps may have up to 50 meV left. The size correction (after Kumagai and Oba) uses a static permittivity of 8.8 to 13.4 by axis. Of two sites it is on the one that is lowest at a charge of +2, by 0.00 eV in PBEsol. Its other charges were started only there, and on another site its levels may differ.", "The remaining notes are on the crystal's structure and ground state.", "Tb and Dy are calculated as trivalent, with their 4f electrons held in the core, so those moments and levels are left out. Their PAW files are pslibrary's, regenerated with an added f projector that was set by agreement with VASP.", "The gap in r²SCAN+rVV10 is usually too narrow, but the 4f levels that are left out, above all Pr's and Tb's, can really lie inside a wide gap, and make the real one narrower still."], "caution": "Some of these results are doubtful; see the notes after them.", "structure": {"cell": {"a": 7.043, "b": 12.2, "c": 8.36, "beta": 106.31}, "sites": [["Cs", "2a", 0, 0, 0], ["Cs", "4g", 0, 0.3331, 0], ["Tb", "4h", 0, 0.1666, 0.5], ["Dy", "2d", 0, 0.5, 0.5], ["S", "4i", 0.2291, 0, 0.6835], ["S", "8j", 0.2271, 0.334, 0.6833]], "relaxed_in": "r²SCAN+rVV10", "starting_structure": "a calculated one from the Alexandria database"}, "values": {"host_band_gap_eV": 2.99, "stable_charges": [2, 1, 0], "further_charges_may_be_stable": true, "transition_levels": [{"charges": "+2/+1", "above_valence_band_eV": 2.37, "below_conduction_band_eV": 0.63}, {"charges": "+1/0", "above_valence_band_eV": null, "below_conduction_band_eV": null}], "formation_energy_with_fermi_level_at_valence_band_top_eV": {"+2": -2.25, "+1": 0.12, "0": null}, "formation_energy_with_fermi_level_in_mid_gap_eV": 0.75, "growth_for_these_energies": {"favours_the_defect": "most", "chemical_potentials_from_elements_at_0_K_eV": {"Tb": -0.67, "Cs": 0.0}, "in_equilibrium_with": ["solid CsTbS₂ from the Materials Project", "solid TbS from the Materials Project"]}, "opposite_growth": {"chemical_potentials_from_elements_at_0_K_eV": {"Tb": -5.59, "Cs": -1.52}, "in_equilibrium_with": ["solid CsTbS₂ from the Materials Project", "solid Cs₂S₂ (structure by analogy)"], "adds_to_formation_energy_eV": 3.4}, "unpaired_electrons_outside_4f_shells": {"+2": 0, "+1": 1}, "capture_of_a_carrier": {"charge_before": 1, "captures": "hole", "zero_phonon_line_eV": 2.36, "relaxation_energy_eV": 0.33, "mean_phonon_energy_meV": 28, "huang_rhys_factor": 11.7, "classical_barrier_to_nonradiative_capture_eV": 3.1, "emission_peak_if_radiative_eV": 2.03, "emission_width_at_300_K_eV": 0.32}}, "ground_state": {"method": "r²SCAN+rVV10", "program": "our DFT code", "energy_above_hull_meV_per_atom": 3, "magnetic_order_without_4f_moments": "none"}, "notes_on_the_results": {"notes": ["Aligned by the mean electrostatic potential, HSE06's valence-band top lies 0.37 eV below r²SCAN+rVV10's, and its conduction-band bottom 0.22 eV above r²SCAN+rVV10's, whose gap is 2.40 eV with the supercell's settings. The 4f electrons of Tb and Dy are held in the core, so any band edge, level or trapping that they would bring is left out. Unless it is said below, a deep level stays put while those edges move, so its depth changes by that edge's shift.", "At the level (+2/+1) the electron is localised on a single Tb (one with 3 S neighbours), though it is at the point of spreading. Its energy is taken from the orbital that it fills, in the distorted cell with that orbital empty, since r²SCAN would spread it out, and moves with the conduction-band bottom from r²SCAN to HSE06. The level (+1/0) isn't given: a further electron may well be held like the one before it, but this method can't show how deeply. It isn't known whether the defect can turn negative.", "At a charge of +2, it has 3 S at 2.58 Å and 2 Cs at 4.25 Å, where Cs had 6 S at 3.46 Å and 6 Cs at 4.07 Å (of which 4 Cs are now 4.28 Å away and 3 S are now 4.02 Å away), and lies 0.9 Å off the site. At a charge of +1 the defect has the localised electron. 57% of its orbital is on one Tb, with 9% on another Tb nearby. The first Tb's 3 bonds to S, of 2.58 Å, lengthen by between 0.07 and 0.13 Å.", "These energies put the crystal 3 meV per atom above its competing phases of other formulas, which is within the functional's error, so it is taken as level with them, which narrows the chemical potentials' range or fixes them.", "At a charge of +1 the defect can capture a hole from the valence-band top, which frees 2.36 eV. The atoms then move, and give 0.33 eV to phonons, so the emission peaks at 2.03 eV. Of that relaxation, 0.18 eV is the correction for the cell's size, mostly for the ions' polarisation beyond it. The motion and its forces are only those within the cell. By the forces that set off that motion, the phonons' mean energy is 28 meV, and so the Huang–Rhys factor is 12. That makes the band 0.23 eV wide at half its height in the cold, and 0.32 eV at 300 K. The two states' parabolas cross 3.1 eV up, which is the classical barrier to capture without light. Any error in HSE06's gap passes into these energies. For the capture's relaxation, the trapped electron's structure was relaxed again, with a looser limit on the electron's spread, until its atoms came to rest. It then has 61% of its orbital on its two leading atoms, and is bound 0.02 eV more deeply. Its level and structure as given here, and the energy that is freed, are from before that last step. Stiff modes rule the phonons' mean energy, so the Huang–Rhys factor is a lower bound. This isn't the light of a transition within Tb's own d or f shells, which wasn't calculated. In our tests in GaN, this method's emission peaks were 0.15 to 0.9 eV too low.", "These further numbers aren't settled. States at a charge of 0 and −1 aren't counted, since this method can't put a further, loosely held electron on the same footing as the trapped first one. If they are counted, then by r²SCAN+rVV10's own states, at +2, +1, 0, −1 and −2, without the trapped one, (+1/−1) lies 0.08 eV below the conduction-band bottom, and the metastable (+1/0) lies 0.05 eV below the conduction-band bottom. A carrier in a wide orbital is counted from its band edge there, and moves with it from r²SCAN to HSE06. The energy of so spread an electron depends on the cell. At its one k-point, the perfect crystal's lowest empty level lies 0.30 eV above the conduction-band bottom.", "These numbers aren't settled, and are only for information. With the Fermi level at the valence-band top, the formation energy came out at 3.07 eV or less at a charge of 0. A bound isn't a run's energy, but that of the next charge with a weakly bound carrier added.", "With the Fermi level less than 1.12 eV above the valence-band top its energy is below zero, so it would form until it had pushed the Fermi level back.", "Only the nearest neighbours are listed, so longer bonds may be left out. HSE06 often makes so wide a gap too narrow, by a few tenths of an eV or, in the widest, by over 2 eV, so levels may lie further from one edge or both than is given, and one just inside the true gap may be missed. The edges' error also passes into the formation energies of charged states, and of those with a shallow or localised carrier."]}, "run_times": {"this_property": ["Our DFT code, r²SCAN single point, 2 runs (12 atoms): 14 s (30 k-points) and 31 s (108 k-points) on 4 vCPUs (Intel Xeon).", "Our DFT code, r²SCAN single point with band energies, 2 runs (12 atoms, 30 k-points): 10 s (bands at 51 k-points) and 17 s (bands at 77 k-points) on 16 vCPUs (Intel Xeon).", "Our DFT code, r²SCAN single point with band energies, 2 runs (12 atoms): 23 s (4×4×4 k-mesh, bands at 4 k-points) and 28 s (30 k-points, bands at 36 k-points) on 4 vCPUs (Intel Xeon).", "Our DFT code, HSE06 single point with band energies (12 atoms, 30 k-points, bands at 3 k-points): 3.1 min on 16 vCPUs (Intel Xeon).", "Our DFT code, r²SCAN DFPT Γ-point phonons, permittivity and Born charges with their ground state (12 atoms, 48 k-points, 4×4×4 k-mesh for the field's response in a reduced basis, 288-point k-mesh for the sum of the electric susceptibility): 9.8 min on 16 vCPUs (Intel Xeon).", "pydefect, finite-size charge corrections, 23 runs: 1 to 3 s each on 4 vCPUs (AMD EPYC), summing to 29 s.", "Its runs, timed or not, include those on the perfect crystal, and any on an element, but not those behind its hull of competing phases."]}}